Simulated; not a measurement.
{"film": "amorphous InGaZnO₄ (cooled at 3 K/ps)", "defect": "an added water molecule", "series": "Water molecules in amorphous InGaZnO₄ (cooled at 3 K/ps), from site to site", "method": "Plane-wave PAW DFT in our DFT code, at the one k-point (¼, ¼, ¼) and at the film's own fixed lattice. r²SCAN found the structures, with the middle of a smooth cutoff at 330 eV in the searches and then at 540 eV. HSE06, DD-PBE0 and HISS are single points at those structures, at 510 eV. DD-PBE0 has 1/ε∞ = 0.275 of exact exchange, by the film's calculated ε∞, and HISS is a double range-separated hybrid. An even number of electrons was relaxed without spin, and then tested for a lower magnetic state in r²SCAN, but not in the hybrids. \"HSE06, relaxed\" is no single point, but has each structure converged again in HSE06. At each charge DFT relaxed starting structures about the site. Where a first round of those gave a form of the wanted sort, with an even number of electrons, a learned potential proposed more. The lowest form of that sort was taken, which needn't be the lowest in the cell. Where hops were searched, it then settled, step by step, into any lower minimum that it reaches with its charge kept, either over less than 0.2 eV or, if that minimum is no hop away, by a way no higher than its lowest hop. The film wasn't annealed about it. Only the neutral molecule was searched, whole or split into two hydroxyls. For those, each H in turn was also tried on every O within 6 Å of the chosen one, so they needn't be neighbours. The first starts lay within about 3.5 Å of the chosen O, and were followed wherever they relaxed to. No dispersion correction was added, which would lower a molecule's energy in the film. Its turning and rattling are treated as harmonic vibrations, which is crude in a wide void. A formation energy counts from the free molecule at rest. The edges are from a 2×2×2 mesh through Γ. Electrons that spread over more than a quarter of the atoms are the band's, and give no value. Atoms' charges and spins, lengths and harmonic wavenumbers are r²SCAN's, the last with all but the defect's own atoms held. A free energy adds the ideal gases, those atoms' modes and an O₂'s spin states, less the chosen O's three modes for each O of the film that those atoms include or replace, and no other change in the film's vibrations or edges. To see whether the glass itself had relaxed, each of r²SCAN's forms was undone and relaxed, which can miss a gain. A form one hop away wasn't, and may include one. It's the end of a hop that was recorded, and others may end lower. In, Ga and Zn count as bonded to O, F or N within 2.65, 2.35 and 2.5 Å, and to Cl within 0.35 more. Two anions are bonded within 2.1 Å, or 2.3 with Cl. A metal's count of O leaves out an added O₂. Its bond to O is broken or made if it passes that length by 0.15 Å on both sides. Coordinates are in Å from the middle of the defect's anions, or from the O that has most of a lone hole, as are a form's distances to the chosen site and to other forms. The film's change leaves out any atom that is added or taken out, with its bonds.", "film's_making": "The film is modelled by 8 cubic, periodic and stoichiometric cells of 168 atoms, with no surface and no hydrogen of their own. A learned potential cooled each from a melt, at 3 K/ps from 1,900 to 700 K, at no pressure. r²SCAN relaxed the cells to zero pressure, though a cube keeps a shear stress of about 1 GPa, and aged them: it put a vacancy (neutral, and +2) or a proton at each O, or a hydride beside each metal atom, relaxed, undid that and relaxed again, and kept any form that was over 0.04 eV lower with no O–O or metal–metal bond. A wider search can still find lower ones. A sputtered or ALD film isn't made so, and its structure may differ.", "known_errors": "At 30 sites of ten such defects in three compositions, r²SCAN's search was repeated with up to twice the starts and other random shakes. Of their 55 forms, 51 kept their energy within 0.05 eV. The other four differed by 0.3 to 0.5 eV (20 to 35% of r²SCAN's mean gap), two each way, so a search can miss a lower form. In cells four times as large, relaxed again in r²SCAN at the lower cutoff and with no new search, 55 formation energies moved by 0.13 eV, and 39 levels by 0.12 (root mean squares; both about 9% of that gap). Those of charged added O, of two holes and of two trapped electrons moved by up to 0.5. At the same structures, 16 r²SCAN levels differed in VASP by 0.04 eV, and 47 formation energies by 0.08 (root mean squares; 3 and 6% of that gap).", "lab_check": "No energy or level of this defect in an amorphous film was compared with a measurement, so those and their trends with composition are unchecked. In crystals, the enthalpies of making Zn(OH)₂, GaOOH and In(OH)₃ from their metals' oxides and water vapour were compared with measured ones, at 298 K and with r²SCAN's harmonic modes. HSE06's were 20% off (0.14 eV for each H₂O; a root mean square), within our bar of 0.2 eV, DD-PBE0's 19%, HISS's 18% and r²SCAN's 6%. HSE06's changes between metals were off by 97% of the measured changes (0.2 eV), which misses our bar of 50%, mostly as it binds GaOOH's water too weakly. The other hybrids' were about as far off, and r²SCAN's by 25%.", "cell": {"atoms": "In24 Ga24 Zn24 O96", "side_Å": 12.9, "film's_density_g/cm³": 5.88}, "site": "cell 7, site 129, an O that was chosen beside its cell's widest void, though its defect then led to a lower form of the cell", "cell's_gap_eV": {"r²SCAN": 1.61, "HSE06": 2.73, "DD-PBE0": 3.67, "HISS": 3.68, "HSE06, relaxed": 2.78}, "charges": [{"charge": "0", "starting_structures": "181", "it_is": "two hydroxyls", "its_anions": [{"atom": "O", "its_metals_(and_how_many_O_each_has)": "Ga at 1.91 Å (4 O), Zn at 2.01 Å (4 O), Zn at 2.09 Å (4 O)", "Bader_charge_e": -1.31}, {"atom": "O", "its_metals_(and_how_many_O_each_has)": "Ga at 2.01 Å (5 O), In at 2.26 Å (5 O)", "Bader_charge_e": -1.27}], "hydrogen": [{"nearest_O_Å": 0.971, "next_O_Å": 2.37, "between_those_O_Å": 2.67, "nearest_O's_metals": "Ga at 2.01 Å (5 O), In at 2.26 Å (5 O)", "other_H_Å": 2.011, "Bader_charge_e": 0.6}, {"nearest_O_Å": 1.04, "next_O_Å": 1.44, "between_those_O_Å": 2.47, "nearest_O's_metals": "Ga at 1.91 Å (4 O), Zn at 2.01 Å (4 O), Zn at 2.09 Å (4 O)", "other_H_Å": 2.011, "Bader_charge_e": 0.64}], "from_the_chosen_site_Å": 4.44, "film's_change": {"furthest_move": "O by 0.32 Å"}, "atoms_within_3.5_Å_xyz": "H -0.15 0.00 -0.17; O -0.95 0.51 -0.60; O 0.95 -0.51 0.60; H 1.59 -0.99 0.05; Zn -2.08 0.60 1.05; Zn -0.02 2.38 -0.65; Ga -1.53 -0.69 -1.97; O -1.68 -1.12 1.79; O -0.47 -2.17 -1.60; Ga 2.05 0.76 1.71; O 1.35 2.29 0.85; In 0.19 -1.84 2.27", "its_own_atoms'_wavenumbers_cm⁻¹": [3657, 2347, 1377, 1224, 836, 777, 532, 488, 387, 376, 336, 264], "formation_energy_eV": {"r²SCAN": -1.46, "HSE06": -1.14, "DD-PBE0": -1.17, "HISS": -1.23, "HSE06, relaxed": -1.14}, "to_add_for_a_free_energy_eV": {"against": "0.01 bar of H₂O", "100 °C": 0.85}, "lowest_form_of_the_other_sort": {"it_is": "a whole molecule", "its_anions": [{"atom": "O", "its_metals_(and_how_many_O_each_has)": "none", "Bader_charge_e": -1.24}], "hydrogen": [{"nearest_O_Å": 0.971, "next_O_Å": 1.89, "between_those_O_Å": 2.67, "other_H_Å": 1.567, "Bader_charge_e": 0.61}, {"nearest_O_Å": 0.97, "next_O_Å": 1.95, "between_those_O_Å": 2.73, "other_H_Å": 1.567, "Bader_charge_e": 0.6}], "from_the_chosen_site_Å": 2.68, "film's_change": {"furthest_move": "O by 0.26 Å"}, "atoms_within_3.5_Å_xyz": "O 0.00 0.00 0.00; H -0.57 -0.07 0.78; H 0.82 0.45 0.27; O 2.66 0.26 -0.09; Ga 2.19 -1.35 -0.86; O -2.35 0.57 1.26; O 0.83 -1.78 -2.09; O -1.94 -2.11 0.18; O -0.76 2.72 -0.66; Ga -1.25 1.63 -2.06; Ga -2.95 -0.55 -0.07; Zn -1.54 2.34 1.08; O -2.48 0.31 -1.68; O 1.56 -2.58 0.34; O 0.23 0.90 -2.90; In -0.22 -3.04 -0.77; O 1.94 -0.10 2.66", "its_own_atoms'_wavenumbers_cm⁻¹": [3665, 3584, 1602, 611, 502, 448, 256, 196, 148], "formation_energy_eV": {"r²SCAN": -0.24, "HSE06": 0.05, "DD-PBE0": 0.02, "HISS": -0.04, "HSE06, relaxed": 0.05}, "to_add_for_a_free_energy_eV": {"against": "0.01 bar of H₂O", "100 °C": 0.8}}}], "two_hydroxyls_over_the_whole_molecule_eV": {"r²SCAN": -1.22, "HSE06": -1.19, "DD-PBE0": -1.19, "HISS": -1.19, "HSE06, relaxed": -1.18}, "notes": ["Adding this defect and undoing it lowered the cell by 0.09 eV in r²SCAN, so the search began again from the lower cell, in which the chosen O may have moved, and all values are counted from that."], "note_on_the_runs": "A run of rough relaxations has up to four, with the time of all and the steps of the longest.", "run_times": ["rough r²SCAN relaxations of a search, in our DFT code, 97 runs (168 to 171 atoms): 57 to 4,056 s each on 4 vCPUs (AMD EPYC, Intel Xeon).", "relaxations with a learned potential, and not DFT, 2 runs (171 atoms): 7 to 9 s each on one shared H100.", "r²SCAN relaxation and single point, in our DFT code, 4 runs (168 to 171 atoms): 175 to 422 s each on 8 vCPUs (AMD EPYC, Intel Xeon).", "single points in HSE06, DD-PBE0, HISS, with the search for lower states, in our DFT code, 3 runs (168 to 171 atoms): 45 to 63 s each on one H100.", "HSE06 relaxation and single point, in our DFT code, 3 runs (168 to 171 atoms): 26 to 31 s each on one H100.", "r²SCAN force constants by finite differences, in our DFT code, 3 runs (168 to 171 atoms): 605 to 1,117 s each on 8 vCPUs (Intel Xeon).", "the molecule H₂O in each method, with its modes, in our DFT code (3 atoms): 227 s on 8 vCPUs (AMD EPYC).", "rough r²SCAN relaxations of a search, in our DFT code (168 atoms): 84 s on 8 vCPUs (AMD EPYC).", "single points in r²SCAN, HSE06, DD-PBE0, HISS, with the search for lower states, in our DFT code (168 atoms): 140 s on one H100.", "single points in HSE06, with the search for lower states, in our DFT code (168 atoms): 37 s on one H100."]}